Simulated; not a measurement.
{"formula": "MgAl2H8", "space_group": "P-3m1", "property": "relaxed structure and formation energy", "method": {"name": "r²SCAN+rVV10", "program": "dft", "known_error": "On layered crystals in our tests, it missed measured formation enthalpies by 0.08 eV per atom and volumes by 1.9% on average. Its competing phases and elements may have used any of our builds. Put on one zero, their energies agreed within 0.13 meV per atom in nine of ten, but about one magnetic run in fifty ended in another state."}, "notes": ["A learned potential took the relaxation's first steps, and DFT finished it. No distortion of lower symmetry was looked for, except any that an order of spins or orbitals brings, so the crystal may be unstable against one.", "The hull is built from a list of measured and predicted phases of these elements, in the same method. Most of those were relaxed by a learned potential and then loosely by DFT, which in a few left the potential's cell as it was.", "The formation energy leaves out zero-point energy, which matters with so much hydrogen.", "A label such as H1 counts that element's sites, in the structure's order.", "The formation energy is relative to hcp Mg, fcc Al and H₂ molecules.", "The gap in r²SCAN+rVV10 is typically 20 to 30% too narrow, by our tests."], "structure": {"cell": {"a": 5.203, "c": 5.719}, "sites": [["Mg", "1a", 0, 0, 0], ["Al", "2d", "1/3", "2/3", 0.3024], ["H", "2d", "1/3", "2/3", 0.582], ["H", "6i", 0.1675, 0.8325, 0.1959]], "relaxed_in": "r²SCAN+rVV10", "before_relaxation": {"source": "a calculated one from the Materials Project", "space_group": "P-3m1", "cell": {"a": 5.233, "c": 6.043}, "sites": [["Mg", "1a", 0, 0, 0], ["Al", "2d", "1/3", "2/3", 0.2942], ["H", "2d", "1/3", "2/3", 0.5596], ["H", "6i", 0.1676, 0.8324, 0.1899]]}}, "values": {"formation_energy_eV_per_atom": -0.077, "energy_above_hull_meV_per_atom": 56, "cohesive_energy_eV_per_atom": 2.62, "band_gap_eV": 5.16, "gap_is_direct": false, "least_direct_gap_eV": 5.54, "density_g_per_cm3": 1.07, "volume_Å3_per_atom": 12.19, "magnetic_order": "none", "dimensions_of_bonding": 2, "is_polar": false, "nearest_neighbours_Å": {"Al–H": 1.6, "Mg–H": 1.88}, "neighbours": {"Mg": "6 H at 1.88 Å [MgH₆ octahedron]", "Al": "4 H (1 at 1.60 and 3 at 1.61 Å) [AlH₄ tetrahedron]", "H1": "1 Al at 1.60 Å", "H2": "1 Al at 1.61 Å and 1 Mg at 1.88 Å"}, "shortest_distances_of_other_pairs_Å": {"Mg–Al": 3.47, "Al–Al": 3.76}, "lowest_mixture_of_other_formulas": [{"formula": "AlH3", "space_group": "R-3c", "share_of_atoms": 0.727, "formation_energy_eV_per_atom": -0.079, "structure_is_from": "the Materials Project"}, {"formula": "MgH2", "space_group": "P4_2/mnm", "share_of_atoms": 0.273, "formation_energy_eV_per_atom": -0.277, "structure_is_from": "the Materials Project"}], "energy_above_that_mixture_meV_per_atom": 56}, "measured": ["Measured: density 1.1 g/cm³.", "Measured: formation enthalpy -70.6 kJ/mol (powder, 298.15 K, calorimetry).", "Measured: formation enthalpy -23.1 kcal/mol.", "Measured: formation enthalpy -70.6 kJ/mol (at 298.15 K)."], "notes_on_the_results": {"notes": ["Through its 6 H, Mg shares corners with 6 Al. Through its 4 H, Al shares corners with 3 Mg.", "The strongest bonds, judged by their lengths, form layers, and the shortest contact between those is H–H at 2.89 Å. Between atoms other than H it is Al–Al at 3.76 Å.", "Another structure of this formula, one from the Materials Project in space group P-1, is level with the crystal, and its volume is about 8% smaller.", "No moments survive from a start with parallel spins.", "The band gap is indirect, from a point near k = (0.33, 0.32, 0.5) to a point near k = (0, 0, 0.33). The least direct gap lies at a point near k = (0, 0, 0.29). Here k is in the reciprocal axes of the conventional cell."]}, "run_times": {"relaxation_and_ground_state": ["r²SCAN+rVV10 single point (11 atoms, 100 k-points, spin-polarised): 9 s on 4 vCPUs (Intel Xeon 6975P-C).", "r²SCAN+rVV10 relaxation, 2 runs (11 atoms): 8 s (336 k-points, 2 steps) and 10 s (100 k-points, 8 steps) on 4 vCPUs (Intel Xeon).", "r²SCAN+rVV10 single point with band energies, 4 runs (11 atoms, 100 k-points): from 3 s (bands at 35 k-points) to 11 s (bands at 42 k-points) on 4 vCPUs, summing to 23 s.", "Together these used 3.3 vCPU-minutes."]}}